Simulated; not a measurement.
{"formula": "LaRh2Ga", "space_group": "R-3m", "property": "plasma frequency and Fermi velocity", "method": {"name": "r²SCAN", "program": "The DFT code and BoltzTraP2 26.3.1", "known_error": "In our tests on 28 metals, its plasma frequencies missed the measured ones by 13% in the median and were mostly too high, most of all in the magnets Fe and FeSn, at 1.7 and 2.6 times the measured."}, "notes": ["BoltzTraP2 interpolated the bands from 786 irreducible k-points. The sums over the Fermi surface are at 300 K, without spin–orbit coupling. The plasma frequency is Drude's, unscreened. All electrons are taken to have one mean free path λ, which isn't calculated. Correlations that make electrons heavier are left out."], "values": {"plasma_frequency_eV": 4.01, "rms_fermi_velocity_1e5_m_per_s": 5.29, "resistivity_times_mean_free_path_1e-16_ohm_m2": 16.8, "lowest_plasma_frequency_eV": 3.71, "highest_plasma_frequency_eV": 4.15, "resistivity_times_mean_free_path_along_best_axis_1e-16_ohm_m2": 16.1, "resistivity_times_mean_free_path_along_worst_axis_1e-16_ohm_m2": 18.4}, "structure": {"cell": {"a": 4.28, "c": 14.847}, "sites": [["La", "3a", 0, 0, 0], ["Rh", "6c", 0, 0, 0.2088], ["Ga", "3b", 0, 0, 0.5]], "relaxed_in": "r²SCAN", "starting_structure": "a calculated one from the Alexandria database"}, "ground_state": {"method": "r²SCAN", "program": "dft", "energy_above_hull_meV_per_atom": 101, "magnetic_order": "none"}, "notes_on_the_results": {"notes": ["The plasma frequency is 4.15 eV in the ab plane and 3.71 along c, with a root mean square of 4.01. On their own k-mesh, these sums have 0.43 states per eV and atom at the Fermi level.", "The resistivity times λ is 16.1 × 10⁻¹⁶ Ω m² in the ab plane and 18.4 along c, with a harmonic mean of 16.8."]}, "run_times": {"this_property": ["r²SCAN single point with band energies, 4 runs (4 atoms, 675 k-points): from 11 s (bands at 146 k-points) to 16 s (bands at 320 k-points) on 4 vCPUs (Intel Xeon), summing to 56 s.", "r²SCAN single point with band energies (4 atoms, 675 k-points, bands at 786 k-points): 7 s on 16 vCPUs (Intel Xeon).", "BoltzTraP2, band interpolation and Boltzmann transport, 3 runs (4 atoms, 3 bands): from 5 s (146 irreducible k-points) to 8 s (786 irreducible k-points) on 4 vCPUs (Intel Xeon), summing to 20 s.", "Together these used 6.9 vCPU-minutes."]}}